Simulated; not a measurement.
{"formula": "Nb3Au", "space_group": "Pm-3n", "property": "sound speeds, the Debye temperature, and rough estimates of the thermal conductivity", "method": {"name": "Christoffel's equation for sound, starting from the crystal as relaxed in AM05", "program": "VASP 6.6.1", "run_in": "AM05", "by_quantity": ["Debye temperature, longitudinal speed of sound, transverse speed of sound: AM05, from the elastic constants"], "in_general": "The elastic constants, from strained cells in the ground state's own method, give the speeds and the Debye temperature. Cahill's model gives the conductivity of a glass, and Slack's formula a rough one for the crystal, with no scattering calculated and the anharmonicity guessed from Poisson's ratio. In our test on 51 measured crystals, with r²SCAN's elastic constants, Slack's was typically off by a factor of 2.6, either way. The ground state's own program gives the stresses. Our own scripts fit the elastic constants to them, and apply the published formulas."}, "values": {"longitudinal_sound_speed_of_a_polycrystal_in_km/s": 5.09, "shear_sound_speed_of_a_polycrystal_in_km/s": 2.5, "Debye_mean_of_the_sound_speeds_in_km/s": 2.74, "highest_sound_speed_in_any_direction_in_km/s": 5.73, "lowest_sound_speed_in_any_direction_in_km/s": 2.02, "acoustic_impedance_of_a_polycrystal_in_MRayl": 58.2, "Debye_temperature_from_the_elastic_constants_in_K": 316, "least_lattice_thermal_conductivity_at_300_K_by_Cahill's_model_in_W/(m_K)": 0.77, "lattice_thermal_conductivity_at_300_K_by_Slack's_formula_in_W/(m_K)": null}, "structure": {"cell": {"a": 5.169}, "sites": [["Nb", "6c", 0.25, 0, 0.5], ["Au", "2a", 0, 0, 0]], "relaxed_in": "AM05", "starting_structure": "a measured one from the Crystallography Open Database"}, "notes_on_the_results": {"notes": ["Sound, from the elastic constants by VASP's AM05: in a polycrystal 5.09 km/s lengthwise and 2.50 in shear, from a bulk modulus of 201 GPa, a shear modulus of 71.5 GPa and a density of 11.44 g/cm³. Its acoustic impedance is 58.2 MRayl.", "The three waves' speeds in km/s are 5.73, 2.02 and 2.02 along a. Over all directions they range from 2.02 to 5.73.", "Debye temperature: 316 K, from a mean speed of 2.74 km/s, which is over the single crystal's directions and weights the slowest waves most.", "Cahill's model gives 0.77 W/(m K) at 300 K for the conductivity that its lattice would have as a glass, which is roughly the least that it could have.", "In AM05 it is a metal, whose electrons carry and scatter heat, so Slack's estimate is left out."]}, "run_times": {"this_calculation": ["The learned potential PET-OMat, finite-difference Hessian to precondition DFT's relaxation, 2 runs (8 atoms): 10 s each on 4 vCPUs (AMD EPYC).", "VASP, AM05 relaxation in a fixed cell for the elastic constants, 2 runs (8 atoms, 13×13×13 k-mesh, 4 steps): 21 to 29 min each on 16 vCPUs (AMD EPYC).", "Together these used 13 vCPU-hours."]}}